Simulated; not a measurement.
{"formula": "CsMg4SbP2", "space_group": "P4/mmm", "property": "refractive index and optical absorption", "method": {"name": "r²SCAN+rVV10 by independent particles, moved to HSE06's gap, without excitons, local fields, phonons or spin–orbit coupling", "program": "dft", "known_error": "In our tests on 54 crystals with direct gaps over 1.2 eV, it missed the refractive index measured below the gap by 3% on average, while Abbe numbers were about a quarter too high, and absorption near the edge was often only half the measured."}, "notes": ["If p, d or f levels of Sb form a band edge, spin–orbit coupling mixes them, which can shrink the spread between polarisations.", "The onsets share the error of HSE06's gap. In our tests on 150 semiconductors to which it gave 1 to 4 eV, HSE06 missed the measured gap by 0.3 eV on average, and was up to about 1 eV too narrow in ionic ones.", "The remaining notes are on the crystal's structure and ground state.", "The gap in r²SCAN+rVV10 is typically 20 to 30% too narrow, by our tests."], "caution": "Some of these results are doubtful; see the notes after them.", "values": {"refractive_index_at_long_wavelengths": 2.64, "electronic_permittivity": 6.96, "refractive_index_at_589_nm": 2.93, "refractive_index_at_589_nm_by_polarisation": {"across c": 2.92, "along c": 2.94}, "birefringence_at_long_wavelengths": 0.002, "birefringence_at_589_nm": 0.021, "abbe_number": null, "onset_of_direct_absorption_at_1_per_μm_eV": 2.1, "onset_above_band_gap_eV": 0.48, "onset_of_direct_absorption_at_10_per_μm_eV": 3.3, "direct_absorption_at_589_nm_per_μm": 1.0, "efficiency_of_an_ideal_solar_cell_0.5_μm_thick_by_direct_absorption_percent": 17.5}, "structure": {"cell": {"a": 4.48, "c": 10.864}, "sites": [["Cs", "1a", 0, 0, 0], ["Mg", "4i", 0, 0.5, 0.3292], ["Sb", "1b", 0, 0, 0.5], ["P", "2h", 0.5, 0.5, 0.217]], "relaxed_in": "r²SCAN+rVV10", "starting_structure": "a calculated one from the Open Quantum Materials Database"}, "ground_state": {"method": "r²SCAN+rVV10", "program": "dft", "energy_above_hull_meV_per_atom": 77, "magnetic_order": "none"}, "notes_on_the_results": {"notes": ["Every transition is moved up by 0.25 eV, which makes the least direct gap 1.67 eV, as in HSE06. The band gap in HSE06 is 1.62 eV, and without phonons nothing is absorbed between the two.", "The transition across r²SCAN+rVV10's least direct gap, at Γ, is allowed: its Kane energy 2|p|²/m is 1.28 eV, as a mean over polarisations (1.5 across c and 0.78 along c). That is summed over the 3 transitions within about 0.03 eV of the lowest.", "Direct absorption that is under 1 per μm, but can still matter in a thick piece, begins at the least direct gap of 1.67 eV.", "Some polarisation reaches 1 per μm at 1.87 eV, but from 2.25 to 2.51 eV none does, and only at 2.64 eV do they all. By axis, it is first reached at 1.87 eV across c and 2.52 eV along c. In between, the strongest absorption falls back to 0.84 per μm, at 2.36 eV.", "Up to 9 eV, the mean ε₂, smoothed by 0.1 eV, has a peak of 20 at 4.1 eV.", "Light of 589 nm lies above the direct gap, so the index there is the real part of a complex one, which we haven't tested and which can change fast with the wavelength. The mean index rises by 0.2597 from 656 to 486 nm, for an Abbe number of 7.4, which doesn't count, since the crystal absorbs at or near those wavelengths.", "Sunlight (AM1.5G) offers 24.9 mA/cm² above the band gap of 1.62 eV, of which a film 500 nm thick on a mirror, with no reflection at its front, absorbs 14.6 by direct transitions. With only the radiative loss of a perfect absorber with that gap, a film's efficiency would be 17.5%.", "Spin–orbit coupling, which is left out, narrows the least direct gap by 0.13 eV, and may move the onsets by as much.", "A weaker band lies below the main absorption, and the onset at 1 per μm may be either's."]}, "run_times": {"this_property": ["HSE06 single point with band energies (8 atoms, 72 k-points, bands at 4 k-points): 17 s on 16 vCPUs (Intel Xeon).", "r²SCAN+rVV10 single point with independent-particle optics (8 atoms, 100 k-points, 50-point k-mesh for the optics, 77 bands, k·p interpolation between the k-points): 39 s on 4 vCPUs (Intel Xeon).", "r²SCAN+rVV10 single point with independent-particle optics (8 atoms, 100 k-points, 1 k-point for the optics, 13 empty bands): 15 s on 4 vCPUs (Intel Xeon).", "Together these used 8.1 vCPU-minutes."]}}